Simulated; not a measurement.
{"formula": "GaP", "space_group": "F-43m", "property": "the electronic permittivity and Born charges in a chosen functional, on the same structure", "method": {"name": "the electrons' response, starting from the crystal as relaxed in r²SCAN", "program": "our DFT code", "settings": {"functional": "hse06"}, "run_in": "HSE06", "as_run": ["Our DFT code calculated the response to a field by perturbation theory in HSE06, on the structure from r²SCAN."], "by_quantity": ["birefringence: HSE06, on the structure from r²SCAN, of the electrons alone, at long wavelengths; in size", "electronic permittivity: HSE06, on the structure from r²SCAN", "refractive index: HSE06, on the structure from r²SCAN, of the electrons alone, at long wavelengths"], "in_general": "Perturbation theory in the chosen functional, with no U, gives the electrons' response to a uniform field, with local fields and exchange and correlation. The structure and magnetic order stay the ground state's, so a difference between functionals is the electrons' alone. Against about 20 crystals' measurements, the mean permittivity in PBEsol was typically 10% high, in r²SCAN 4% high and in HSE06 2% off, more at narrow gaps. Our DFT code, or in a repeat VASP, gives the permittivity and the Born charges, and our own scripts impose the crystal's symmetry and the charges' sum rule, and take square roots for the indices."}, "notes": ["Our DFT code calculated the response to a field by perturbation theory in HSE06, on the structure from r²SCAN."], "values": {"electronic_permittivity_in_HSE06": 8.88, "refractive_index_in_HSE06": 2.98, "birefringence_in_HSE06": 0}, "structure": {"cell": {"a": 5.451}, "sites": [["Ga", "4a", 0, 0, 0], ["P", "4c", 0.25, 0.25, 0.25]], "relaxed_in": "r²SCAN", "starting_structure": "a measured one from the Crystallography Open Database"}, "notes_on_the_results": {"notes": ["Electronic permittivity ε∞, with the ions held: 8.88. Well below the gap and above the vibrations, the mean gives a refractive index of 2.980.", "Born charges in e, as means over directions: Ga +2.19, P −2.19."]}, "run_times": {"this_calculation": ["Our DFT code, HSE06 single point (2 atoms, 5×5×5 k-mesh): 21 s on 16 vCPUs (Intel Xeon).", "Our DFT code, HSE06 DFPT permittivity and Born charges with their ground state (2 atoms, 5×5×5 k-mesh, 6×6×6 k-mesh for the field's response in a reduced basis, 3×3×3 k-mesh for the exact exchange in that response): 71 s on 16 vCPUs (Intel Xeon).", "Together these used 25 vCPU-minutes."]}}